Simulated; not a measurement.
{"formula": "Tl2SrMgF6", "space_group": "C2/m", "property": "band gap", "method": {"name": "HSE06, without phonons or spin–orbit coupling, but for the values that name the coupling", "program": "dft", "known_error": "In our tests on ten halides of Tl or Pb, HSE06 without spin–orbit coupling missed the measured gap by 0.3 eV on average, either way."}, "notes": ["The change that spin–orbit coupling makes to the gap is from HSE06 made self-consistent with it.", "In our tests on five halides of Tl or Pb, HSE06's gap with the coupling was 0.4 to 1.0 eV narrower than the measured one.", "Coordinates of k are in the reciprocal axes of the conventional cell."], "values": {"band_gap_eV": 5.44, "gap_type": "indirect, but nearly direct", "valence_top_at": "zone-boundary point k = (0.5, 0.5, −0.5)", "conduction_bottom_at": "zone-boundary point k = (1, 0, 0)", "least_direct_gap_eV": 5.46, "least_direct_gap_at": "zone-boundary point k = (1, 0, 0)", "band_gap_with_spin_orbit_eV": 5.23, "least_direct_gap_with_spin_orbit_eV": 5.24}, "structure": {"cell": {"a": 10.551, "b": 6.051, "c": 6.279, "beta": 124.53}, "sites": [["Tl", "4i", 0.2398, 0, 0.7279], ["Sr", "2a", 0, 0, 0], ["Mg", "2d", 0, 0.5, 0.5], ["F", "4i", 0.2736, 0, 0.2324], ["F", "8j", 0.0292, 0.2646, 0.3081]], "relaxed_in": "r²SCAN", "starting_structure": "a calculated one from the Alexandria database"}, "ground_state": {"method": "r²SCAN", "program": "dft", "energy_above_hull_meV_per_atom": 45, "band_gap_eV": 4.66, "band_gap_with_spin_orbit_eV": 4.43, "magnetic_order": "none"}, "run_times": {"this_property": ["HSE06 single point with band energies, 3 runs (10 atoms, 3×3×3 k-mesh): from 9 s (bands at 5 k-points) to 13 s (bands at 2 k-points) on 16 vCPUs (Intel Xeon), summing to 33 s.", "HSE06+SOC single point with band energies (10 atoms, 3×3×3 k-mesh, bands at 2 k-points): 57 s on 16 vCPUs (Intel Xeon).", "Together these used 24 vCPU-minutes."]}}